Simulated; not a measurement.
{"formula": "CdZn7Se8", "space_group": "F-43m", "property": "point defect", "of": {"defect": "Se vacancy", "site": ["Se", "16e", 0.8692, 0.8692, 0.8692]}, "method": {"name": "r²SCAN supercell at one k-point, searched from several starting structures in PBEsol, corrected for its size, and set against HSE06's band edges", "program": "VASP 6.6.1, with our DFT code for the band edges and the permittivity, and pydefect 0.10.1 for the correction", "known_error": "Seven anion vacancies' levels were 0.6 eV from measured ones on average; formation energies were 0.5 eV off for Schottky and Frenkel pairs, nearly all in halides, and a like calculation of neutral oxygen vacancies was 0.8 eV off."}, "notes": ["Only the nearest neighbours are listed, so longer bonds may be left out.", "The remaining notes are on the crystal's structure and ground state.", "The gap in r²SCAN is typically 20 to 30% too narrow, by our tests."], "caution": "Some of these results are doubtful; see the notes after them.", "structure": {"cell": {"a": 11.452}, "sites": [["Cd", "4a", 0, 0, 0], ["Zn", "4b", 0.5, 0.5, 0.5], ["Zn", "24g", 0.0007, 0.25, 0.25], ["Se", "16e", 0.3749, 0.3749, 0.3749], ["Se", "16e", 0.8692, 0.8692, 0.8692]], "relaxed_in": "r²SCAN", "starting_structure": "an ordered model of a disordered alloy, made by putting other elements into a structure from the Materials Project or the Crystallography Open Database and relaxing it with the learned potential PET-OMat"}, "values": {"host_band_gap_eV": 2.21, "stable_charges": [2, 0], "further_charges_may_be_stable": true, "transition_levels": [{"charges": "+2/0", "above_valence_band_eV": 1.01, "below_conduction_band_eV": 1.21}], "formation_energy_with_fermi_level_at_valence_band_top_eV": {"+2": -0.46, "+1": 0.86, "0": 1.55}, "formation_energy_with_fermi_level_in_mid_gap_eV": 1.55, "growth_for_these_energies": {"favours_the_defect": "most", "chemical_potentials_from_elements_at_0_K_eV": {"Se": -1.53}, "in_equilibrium_with": ["the phases into which the crystal would decompose, in its place", "elemental Cd", "solid ZnSe from the Materials Project"]}, "opposite_growth": {"chemical_potentials_from_elements_at_0_K_eV": {"Se": 0.0}, "in_equilibrium_with": ["the phases into which the crystal would decompose, in its place", "elemental Se"], "adds_to_formation_energy_eV": 1.53}, "capture_of_a_carrier": {"charge_before": 1, "captures": "hole", "zero_phonon_line_eV": 1.32, "relaxation_energy_eV": 1.04, "mean_phonon_energy_meV": 10, "huang_rhys_factor": 99.9, "classical_barrier_to_nonradiative_capture_eV": 0.02, "emission_peak_if_radiative_eV": null, "emission_width_at_300_K_eV": null}}, "ground_state": {"method": "r²SCAN", "program": "our DFT code", "energy_above_hull_meV_per_atom": 12, "magnetic_order": "none"}, "notes_on_the_results": {"notes": ["Charges from +2 to 0 were calculated, in a supercell of 64 atoms whose images lie 11.5 Å apart. There, at one mean-value k-point, away from Γ, VASP relaxed nine defect structures with PBEsol, and then, with r²SCAN, the best at each charge that the defect held. A relaxation stops, often at its first step in the second functional, once it is predicted to gain under 4 meV more in the first or 8 meV in the second, and that gain is counted. One that runs out of steps may have up to 50 meV left. The size correction (after Kumagai and Oba) uses a static permittivity of 9.6. Of two sites it is on the one that is lowest at a charge of +2, by 0.09 eV in PBEsol. Its other charges were started only there, and on another site its levels may differ.", "Aligned by the mean electrostatic potential, HSE06's valence-band top lies 0.32 eV below r²SCAN's, and its conduction-band bottom 0.22 eV above r²SCAN's, whose gap is 1.67 eV with the supercell's settings. Unless it is said below, a deep level stays put while those edges move, so its depth changes by that edge's shift.", "The level (+2/0) takes more than one electron at once (negative U), and there the charge +1 lies 0.32 eV higher.", "At a charge of +2, its 3 nearest Zn (at first 2.45 Å away) move about 0.6 Å outwards, and its nearest Cd (at first 2.60 Å away) moves about 0.5 Å outwards. At a charge of 0, one Cd atom nearby moves 1.1 Å towards the site, and then has 2 Zn at 2.79 to 3.03 Å and 3 Se at 2.81 to 2.89 Å.", "These energies put the crystal 12 meV per atom above its competing phases of other formulas, which is within the functional's error, so it is taken as level with them, which narrows the chemical potentials' range or fixes them.", "At a charge of +1 the defect can capture a hole from the valence-band top, which frees 1.32 eV. The atoms then move, by 13.3 amu^½ Å in mass-weighted distance, and give 1.04 eV to phonons, so the emission peaks at 0.28 eV. Of that relaxation, 0.05 eV is the correction for the cell's size, mostly for the ions' polarisation beyond it. The motion and its forces are only those within the cell. By the forces that set off that motion, the phonons' mean energy is 10 meV, and so the Huang–Rhys factor is 100. That makes the band 0.25 eV wide at half its height in the cold, and 0.55 eV at 300 K. The two states' parabolas cross 0.02 eV up, which is the classical barrier to capture without light. Any error in HSE06's gap passes into these energies. This capture is at the level (+2/+1), 1.32 eV above the valence-band top and 0.89 eV below the conduction-band bottom. That isn't among the levels above, since the state at a charge of +1 misses being stable by 0.32 eV where it comes nearest. In that state, with one unpaired electron and 37% of the atoms' spin on one Cd, its 3 nearest Zn (at first 2.45 Å away) move by 0.2 to 0.5 Å outwards, and its nearest Cd (at first 2.60 Å away) moves about 0.65 Å inwards. Stiff modes rule the phonons' mean energy, so the Huang–Rhys factor is a lower bound. By these energies so much of what the capture frees goes to phonons that it would hardly give light, so its peak and width are only for information. In our tests in GaN, this method's emission peaks were 0.15 to 0.9 eV too low.", "No run was made at a negative charge, since the search stops where PBEsol shows no level of the defect's own for more electrons, so such a state isn't ruled out.", "With the Fermi level less than 0.23 eV above the valence-band top its energy is below zero, so it would form until it had pushed the Fermi level back."]}, "run_times": {"this_property": ["Our DFT code, r²SCAN single point (16 atoms, 3×3×3 k-mesh): 6 s on 4 vCPUs (AMD EPYC).", "Our DFT code, HSE06 single point (16 atoms, 3×3×3 k-mesh): 28 s on 16 vCPUs (AMD EPYC).", "Our DFT code, r²SCAN single point with band energies (16 atoms, 4×4×4 k-mesh, bands at 4 k-points): 8 s on 4 vCPUs (AMD EPYC).", "Our DFT code, r²SCAN DFPT Γ-point phonons, permittivity and Born charges with their ground state (16 atoms, 4×4×4 k-mesh, 4×4×4 k-mesh for the density and further k-points of its own for the field's response): 78 s on 16 vCPUs (AMD EPYC).", "pydefect, finite-size charge corrections, 10 runs: 2 to 3 s each on 4 vCPUs (AMD EPYC), summing to 25 s.", "Its runs, timed or not, include those on the perfect crystal, and any on an element, but not those behind its hull of competing phases."]}}